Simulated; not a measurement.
{"formula": "Cu2MgSiS4", "space_group": "Pmn2_1", "property": "relaxed structure and ground state", "method": {"name": "HSEsol", "program": "dft", "in_general": "The crystal is relaxed with density functional theory in a plane-wave PAW code, using HSEsol, a hybrid of PBEsol with a quarter of exact exchange at short range, with spin. DFT starts from a learned potential's guess (PET-MAD or PET-OMat) where that lies near the starting structure, and from the starting structure too where the guess goes far. A few collinear magnetic orders are tried wherever a moment survives, and the relaxation keeps the starting symmetry unless such an order lowers it. All this is at 0 K, for perfectly ordered crystals, without zero-point energy, spin–orbit coupling, a Hubbard U or long-range dispersion forces. Here r²SCAN relaxes each crystal first and searches its magnetic orders. HSEsol then relaxes it again on a coarser k-mesh, and its energy is corrected to the usual mesh by the change that r²SCAN shows between the two. In HSE06, where we tested it, that leaves an error of about 2 meV per atom in an insulator, and up to 20 in a metal. Where both functionals give a crystal no moments and a gap of over 0.15 eV, and r²SCAN shows that the coarser mesh displaces its structure, that is corrected in the same way.", "caveats": ["HSEsol keeps HSE06's screening length, which HSE06's authors chose partly by its agreement with 13 solids' measured band gaps, and this crystal may have been among them."]}, "structure": {"cell": {"a": 7.519, "b": 6.381, "c": 6.139}, "sites": [["Cu", "4b", 0.2477, 0.1773, 0], ["Mg", "2a", 0, 0.3443, 0.4893], ["Si", "2a", 0, 0.6782, 0.9922], ["S", "2a", 0, 0.3601, 0.8888], ["S", "2a", 0, 0.6952, 0.3385], ["S", "4b", 0.228, 0.8374, 0.8704]], "relaxed_in": "HSEsol", "starting_structure": "a measured one from the Crystallography Open Database", "before_relaxation": {"space_group": "Pmn2_1", "cell": {"a": 7.563, "b": 6.448, "c": 6.179}, "sites": [["Cu", "4b", 0.2474, 0.1775, 0], ["Mg", "2a", 0, 0.3456, 0.4927], ["Si", "2a", 0, 0.6773, 0.9934], ["S", "2a", 0, 0.3632, 0.8857], ["S", "2a", 0, 0.6917, 0.3361], ["S", "4b", 0.2286, 0.8357, 0.8725]]}}, "values": {"volume_Å3_per_atom": 18.41, "density_g_per_cm3": 3.47, "formation_energy_eV_per_atom": -0.881, "band_gap_eV": 3.08, "least_direct_gap_eV": 3.08, "magnetic_order": "none"}, "measured": ["Measured at an unlisted temperature: a = 7.563 Å, b = 6.448 Å and c = 6.179 Å (Liu et al., Journal of Solid State Chemistry, 2013; COD 1562593). The relaxed volume is 2.2% smaller. In the measured cell, the relaxed fractional coordinates put every atom within 0.03 Å of its measured place."], "notes_on_the_results": {"notes": ["Relaxed Cu₂MgSiS₄: space group Pmn2_1, 16 atoms in the primitive cell, 18.41 Å³ per atom, 3.47 g/cm³", "Neighbours: Cu has 4 S at 2.28 to 2.32 Å [CuS₄ tetrahedron, angles 104 to 112°]. Mg has 4 S (1 at 2.42, 1 at 2.45 and 2 at 2.46 Å) [MgS₄ tetrahedron]. Si has 4 S at 2.13 Å [SiS₄ tetrahedron]. S1 has 1 Si at 2.13 Å, 2 Cu at 2.30 Å and 1 Mg at 2.45 Å. S2 has 1 Si at 2.13 Å, 2 Cu at 2.29 Å and 1 Mg at 2.42 Å. S3 has 1 Si at 2.13 Å, 2 Cu at 2.28 and 2.32 Å and 1 Mg at 2.46 Å. The shortest Cu–Mg distance is 3.59 Å, Cu–Si 3.68 Å, Mg–Si 3.72 Å and Cu–Cu 3.73 Å.", "Formation energy: −0.881 eV per atom, from fcc Cu (space group Fm-3m), hcp Mg (space group P6_3/mmc), Si (space group Fd-3m) and orthorhombic S₈ (space group Fddd).", "Magnetism: no moments.", "r²SCAN had relaxed the crystal to 18.63 Å³ per atom.", "Band gap (HSEsol): 3.08 eV, direct, at Γ. On this structure r²SCAN's gap is 2.32 eV, and direct."]}, "run_times": {"this_calculation": ["r²SCAN single point, 4 runs (16 atoms): from 9 s (3×3×3 k-mesh) to 33 s (150 k-points) on 4 vCPUs, summing to 80 s.", "r²SCAN relaxation (16 atoms, 36 k-points, 5 steps): 18 s on 4 vCPUs (Intel Xeon 6975P-C).", "HSEsol relaxation (16 atoms, 3×3×3 k-mesh, 4 steps): 2.6 min on 16 vCPUs (AMD EPYC).", "r²SCAN single point with band energies (16 atoms, 36 k-points, bands at 72 k-points): 12 s on 16 vCPUs (AMD EPYC).", "r²SCAN single point with band energies (16 atoms, 36 k-points, bands at 11 k-points): 10 s on 4 vCPUs (AMD EPYC).", "HSEsol single point with band energies (16 atoms, 36 k-points, bands at 3 k-points): 96 s on 16 vCPUs (Intel Xeon).", "Together these used 78 vCPU-minutes."]}}